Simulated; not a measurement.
{"formula": "Ba2YSnO6", "space_group": "Fm-3m", "property": "Bader charges", "method": {"name": "r²SCAN, with Bader's analysis of the density", "program": "our DFT code", "known_error": "In our tests on over 100 crystals, our DFT code's and VASP's mean charges of an element differed by 0.01 e in the median, and by about 0.3 e at most, in perchlorates, where our DFT code's match a calculation with all the electrons."}, "notes": ["A Bader charge is not an oxidation state: in a salt it's usually smaller, and in an alloy it also counts how the atoms share the space.", "Our own script averages the atoms' charges, and gives any maximum of the density on a bond between two like atoms of a non-metal or metalloid to those atoms.", "Electrons between the atoms, as in an electride, count as an atom's unless the density has a maximum there.", "The values leave out spin–orbit coupling.", "The remaining notes are on the crystal's structure and ground state.", "r²SCAN can give a metal moments that are too large, or that the real one lacks, and can choose the wrong order."], "caution": "The crystal's structure or ground state is in some doubt; see the notes after the results.", "structure": {"cell": {"a": 8.544}, "sites": [["Ba", "8c", 0.25, 0.25, 0.25], ["Y", "4a", 0, 0, 0], ["Sn", "4b", 0.5, 0.5, 0.5], ["O", "24e", 0.2596, 0, 0]], "relaxed_in": "r²SCAN", "starting_structure": "a calculated one from the Open Quantum Materials Database"}, "values": {"mean_charges_e": {"Ba": 1.59, "Y": 2.2, "Sn": 2.56, "O": -1.32}, "mean_basin_volumes_Å3": {"Ba": 23.6, "Y": 11.7, "Sn": 9.5, "O": 14.6}}, "ground_state": {"method": "r²SCAN", "program": "our DFT code", "energy_above_hull_meV_per_atom": 59, "magnetic_order": "ferromagnetic"}, "notes_on_the_results": {"notes": ["The remaining notes are on the crystal's structure and ground state.", "The crystal's carriers and moments are those of holes in its anions' p bands. A functional without exact exchange spreads such holes too far, and so can a hybrid on the same symmetric structure. A real crystal would probably trap them, on single anions or in bonds between two, and not be a magnetic metal."]}, "run_times": {"this_property": ["Our DFT code, r²SCAN single point with Bader charges (10 atoms, 8×8×8 k-mesh, spin-polarised): 26 s on 4 vCPUs (AMD EPYC)."]}}